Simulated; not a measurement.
{"reaction": "[V(H₂O)₆]³⁺ + SO₄²⁻ ⇌ [V(SO₄)(H₂O)₅]⁺ + H₂O", "what": "Binding of SO₄²⁻, to give V(III) with 1 × sulfate, at a net charge of +1", "ligand": {"name": "sulfate", "as_a_neutral_molecule": "H₂SO₄", "SMILES_without_its_movable_protons,_and_with_its_donors_numbered": "[O-:1]S([O-:2])(=[O:3])=[O:4]"}, "about": "An equilibrium in water at 25 °C and infinite dilution, of the sort that decides what wet etches, cleans and polishes dissolve and keep in solution. A complex here has one central atom, and is given in its lowest form found, with whatever number of bound waters that has. Ions and ligands are crossed to fill series, so many of these species would really precipitate, polymerise or react further, or form too slowly to be seen, and none of that is considered.", "series": ["Binding of SO₄²⁻, to give M(III) with 1 × sulfate, at a net charge of +1", "Binding of L, with a charge of −2, to give V(III) with 1 × L, at a net charge of +1", "Binding of SO₄²⁻, to give V(III) with n × sulfate, at a net charge of +3 − 2n"], "method": {"solvent": "There are two models of the water, both inside a continuum. The fuller one gives each solute 12 explicit outer waters, beyond any that are bound to its centre. The other has no outer waters. The continuum has no hydrogen bonds, and hydrates small or highly charged ions too weakly, so without outer waters a reaction that neutralises charge is often too favourable by many powers of ten.", "structures": "The learned potential OrbMol-v2, with a cheap continuum and corrections from DFT, searched the number of bound waters, the donors, the protons' places, the shape and the conformation. The lowest forms were then relaxed in B3LYP-D4 by PySCF, in C-PCM water with SMD's radii, with def2-SVP on H to F, def2-TZVP on heavier atoms (less the main groups' f functions), and diffuse functions on N, chalcogens and halogens. They were ranked by their free energy in ωB97M-V, the main method, less 8 kJ/mol for each bound water, which is our estimate of its gain from outer waters. The lowest was given outer waters, as were any close second and any likely form with one or two more bound waters, which may last only among outer ones. The lowest of those was then taken, by that method and the potential's vibrations, or by DFT's own where those were in doubt. It's used in every method. The model with no outer waters uses the form from which that cluster was begun, which needn't be its own lowest. Except under its clusters, a species is described below as it is with no outer waters.", "outer_waters": "The learned potential searched about 250 arrangements of the outer waters on that form, and B3LYP-D4 relaxed the whole of the likeliest cluster in which the solute keeps its protons and ligands. Its vibrations are from one-sided differences of DFT's forces, less the potential's estimate of their anharmonic error. A solute X has the chemical potential of X(H₂O)₁₂, less that of (H₂O)₁₂ at a twelfth of the liquid's concentration. One minimum so stands for the liquid's many arrangements. Bound waters may come off as it relaxes, which leaves more than 12 outer ones, and those further ones are subtracted at water's own chemical potential. The solute's conformation isn't searched again among the waters, so it may keep an inner hydrogen bond that they would really open. A free ligand, or an ion with only water's ligands, usually has the mean of two or three independent searches. Any CCSD(T) value with outer waters is ωB97M-V's, plus what CCSD(T) changes in the reaction without them, in which each proton is for this counted as H₃O⁺ less H₂O. There is none if a species has another form among the waters.", "free_energies": "All methods share the terms for nuclear motion: a rigid rotor with B3LYP-D4's unscaled harmonic vibrations, from differences of its forces, with Grimme's free-rotor entropy for modes under about 100 cm⁻¹. Small imaginary wavenumbers, which waters' nearly free turns often give, count as real. The terms include the spin's multiplicity and the symmetry number, which for a complex and its clusters is that of its donors on the nearest ideal polyhedron, halved if it's chiral and its ligand isn't. A linear complex has the whole molecule's, if that is larger. Other forms, conformers and orbital degeneracy aren't counted. Solutes are at 1 mol/L, and water is the pure liquid.", "energies": "Final energies are single points by PySCF, in the def2-TZVPD basis with density fitting, in SMD's continuum of water at 25 °C, with SMD18's radii for Br and I and at least 2 Å for each metal. Elements past Kr have def2's scalar-relativistic core potentials, and there is no other relativity, no spin–orbit coupling and no counterpoise correction. The second continuum is C-PCM, with 1.2 times the van der Waals radii (1.32 Å for H, and at least 2.4 Å for metals) and no surface tensions. The values in a vacuum are on the same structures. There most ions with two or more negative charges don't bind their last electrons, which only the basis holds in. Open shells are unrestricted. Several fillings of the centre's open shell were tried where its levels lie close.", "water": "With outer waters, a water molecule's chemical potential is the step from (H₂O)₁₂ to (H₂O)₁₃, by the means of about 16 searches of each. Without them, it's that of one molecule in the continuum, at 55.34 mol/L.", "properties": "Charges, spins and Wiberg's bond orders are of ωB97M-V's orbitals in SMD, in intrinsic atomic orbitals that are built on the free atoms' Hartree–Fock orbitals. The frontier levels are that calculation's too, where the lowest empty one is often a diffuse state, and the dipole is about the centre of mass.", "tests": "Of 464 species that were searched again with twice the starts, 13 came out over 14 kJ/mol lower with outer waters, which is 2.5 powers of ten in a constant, and 13 as much higher. The largest fall was 25 kJ/mol. Of 925 searches of outer waters on ions that had several, 1 ended over 25 kJ/mol above their middle one, or the lower of two. Such a stray is left out, but wouldn't be noticed in a complex with a ligand, which nearly always has only one. In 189 reactions with no outer waters, ωB97M-V/def2-QZVPPD was 2.9 kJ/mol from the main method on average (4.2% of their free energies' mean size). In 189 reactions with no outer waters, ωB97M-V by Psi4 was 0.9 kJ/mol from the main method on average (1.3% of their free energies' mean size).", "runs": "The runs below include those on rival forms, whose warnings needn't apply to the forms that are used."}, "results": [{"model": "with 12 outer waters", "equation": "[V(H₂O)₆]³⁺ + SO₄²⁻ ⇌ [V(SO₄)(H₂O)₅]⁺ + H₂O", "known_error": "Against 553 binding constants that were measured, or follow from measured constants, ωB97M-V's values with 12 outer waters were 2.5 powers of ten off on average (50% of their mean size), with a mean error of +1.8. The other methods' average misses were: PBE0-D3(BJ) 3.3, r²SCAN-D4 2.9, CCSD(T) 2.5 (on 131). Between like-charged cases that differ only in the ion or the ligand, the 2741 changes were off by 67% of their measured mean size, and 92% of the 1754 of a power of ten or more had the right sign. Within one oxidation state, the 2708 changes were off by 67% of their measured mean size, and 92% of the 1736 of a power of ten or more had the right sign. The check of ωB97M-V, whose marks were 2 powers of ten, 50% and 85%, was missed. For the 270 with a ligand that we class, like this one, as binding by one donor, the mean error was +0.3, with a standard deviation of 1.9. For the 22 with this case's charges, the mean error was +1.6, with a standard deviation of 1.7. For the 24 with this ligand, the mean error was +0.9, with a standard deviation of 1.7. Too few have this ion to give an error for those.", "scatter": "Independent searches of one solute's outer waters scatter by about 6 kJ/mol, which here is a standard deviation of about 1.3 in the value.", "log₁₀ K of binding": {"ωB97M-V": 5.0, "PBE0-D3(BJ)": 7.0, "r²SCAN-D4": 6.9}, "agreement": "The 3 methods agree in sign, and span 2.0, or 40% of ωB97M-V's value. They share the structures and the model of the water, whose errors aren't in that spread."}, {"model": "with no outer waters", "equation": "[V(H₂O)₆]³⁺ + SO₄²⁻ ⇌ [V(SO₄)(H₂O)₅]⁺ + H₂O", "known_error": "Against 553 binding constants that were measured, or follow from measured constants, ωB97M-V's values with no outer waters were 9.3 powers of ten off on average (185% of their mean size), with a mean error of +9.3. The other methods' average misses were: PBE0-D3(BJ) 10.0, r²SCAN-D4 10.1, LC-ωPBE-D3(BJ) 10.4, CCSD(T) 9.1 (on 188). Between like-charged cases that differ only in the ion or the ligand, the 2741 changes were off by 121% of their measured mean size, and 93% of the 1754 of a power of ten or more had the right sign. Within one oxidation state, the 2708 changes were off by 120% of their measured mean size, and 93% of the 1736 of a power of ten or more had the right sign. The check of ωB97M-V, whose marks were 2 powers of ten, 50% and 85%, was missed. For the 270 with a ligand that we class, like this one, as binding by one donor, the mean error was +6.9, with a standard deviation of 5.1. For the 22 with this case's charges, the mean error was +14.4, with a standard deviation of 6.3. For the 24 with this ligand, the mean error was +8.6, with a standard deviation of 3.5. Too few have this ion to give an error for those.", "log₁₀ K of binding": {"ωB97M-V": 18.4, "PBE0-D3(BJ)": 20.2, "r²SCAN-D4": 21.6, "LC-ωPBE-D3(BJ)": 18.6}, "agreement": "The 4 methods agree in sign, and span 3.2, or 17% of ωB97M-V's value. They share the structures and the model of the water, whose errors aren't in that spread.", "in_another_continuum": {"ωB97M-V in C-PCM": 30.3}}], "free_energy's_parts_kJ_per_mol": {"ωB97M-V energy in a vacuum": -2472.2, "ωB97M-V SMD solvation": 2347.3, "B3LYP-D4 nuclear motion, with spin and symmetry": 19.6, "total with no outer waters": -105.2, "ωB97M-V change to the model with outer waters": 76.7, "total with 12 outer waters": -28.5}, "species": [{"species": "[V(H₂O)₆]³⁺", "spin": "triplet", "spins_tried": ["triplet"], "ωB97M-V_⟨S²⟩": 2.004, "coordination_number": 6, "shape": "octahedral", "bonds_to_the_centre": [{"donor": "H₂O", "B3LYP-D4_lengths_Å": [2.014, 2.016, 2.017, 2.018, 2.018, 2.019], "ωB97M-V_bond_orders": [0.4, 0.39, 0.39, 0.39, 0.39, 0.39]}], "ωB97M-V_charges_e": {"V": 1.59, "H₂O, on average": 0.24}, "ωB97M-V_spin_on_the_centre": 1.97, "most_positive_proton": {"on": "O", "ωB97M-V_charge_e": 0.457, "B3LYP-D4_bond_length_Å": 0.973}, "ωB97M-V_levels_eV": {"highest filled": -11.356, "lowest empty": -1.469}, "ωB97M-V_dipole_D": 0.09, "ωB97M-V_SMD_solvation_energy_kJ_per_mol": -1958.1, "B3LYP-D4_zero_point_energy_kJ_per_mol": 390.8, "B3LYP-D4_symmetric_stretch_of_the_bonds_to_the_centre_cm⁻¹": 462, "symmetry_number": 24, "searched": {"relaxations by the learned potential": 396, "constitutions ranked by DFT": 11, "forms that DFT began to relax": 12}, "other_forms": [{"form": "[V(H₂O)₇]³⁺", "spin": "triplet", "shape": "capped octahedral", "donors": {"H₂O": 7}, "free_energy_above_it_with_no_outer_waters_kJ_per_mol": {"ωB97M-V": 31.0, "PBE0-D3(BJ)": 37.1, "r²SCAN-D4": 25.1, "LC-ωPBE-D3(BJ)": 40.8}}], "its_clusters_with_outer_waters": [{"hydrogen_bonds_given_to_the_outer_waters": 12, "hydrogen_bonds_taken_from_them": 0, "ωB97M-V_charge_on_them_e": 1.01, "B3LYP-D4_bonds_to_the_centre_Å": {"H₂O": [1.997, 2.002, 2.017, 2.025, 2.027, 2.049]}, "ωB97M-V_chemical_potential_less_that_with_no_outer_waters_kJ_per_mol": -100.6}, {"hydrogen_bonds_given_to_the_outer_waters": 12, "hydrogen_bonds_taken_from_them": 0, "ωB97M-V_charge_on_them_e": 1.0, "B3LYP-D4_bonds_to_the_centre_Å": {"H₂O": [1.995, 2.015, 2.022, 2.028, 2.03, 2.049]}, "ωB97M-V_chemical_potential_less_that_with_no_outer_waters_kJ_per_mol": -93.8}, {"hydrogen_bonds_given_to_the_outer_waters": 12, "hydrogen_bonds_taken_from_them": 0, "ωB97M-V_charge_on_them_e": 1.02, "B3LYP-D4_bonds_to_the_centre_Å": {"H₂O": [1.991, 2.0, 2.016, 2.017, 2.039, 2.046]}, "ωB97M-V_chemical_potential_less_that_with_no_outer_waters_kJ_per_mol": -111.9}]}, {"species": "SO₄²⁻", "spin": "singlet", "ωB97M-V_most_negative_donor's_charge_e": -1.14, "ωB97M-V_levels_eV": {"highest filled": -9.054, "lowest empty": 1.174}, "ωB97M-V_dipole_D": 0.01, "ωB97M-V_SMD_solvation_energy_kJ_per_mol": -984.4, "B3LYP-D4_zero_point_energy_kJ_per_mol": 39.5, "symmetry_number": 12, "searched": {"relaxations by the learned potential": 176, "constitutions ranked by DFT": 1, "forms that DFT began to relax": 1}, "its_clusters_with_outer_waters": [{"hydrogen_bonds_given_to_the_outer_waters": 0, "hydrogen_bonds_taken_from_them": 10, "ωB97M-V_charge_on_them_e": -0.57, "ωB97M-V_chemical_potential_less_that_with_no_outer_waters_kJ_per_mol": -30.4}, {"hydrogen_bonds_given_to_the_outer_waters": 0, "hydrogen_bonds_taken_from_them": 9, "ωB97M-V_charge_on_them_e": -0.55, "ωB97M-V_chemical_potential_less_that_with_no_outer_waters_kJ_per_mol": -24.2}, {"hydrogen_bonds_given_to_the_outer_waters": 0, "hydrogen_bonds_taken_from_them": 10, "ωB97M-V_charge_on_them_e": -0.57, "ωB97M-V_chemical_potential_less_that_with_no_outer_waters_kJ_per_mol": -30.1}]}, {"species": "[V(SO₄)(H₂O)₅]⁺", "spin": "triplet", "spins_tried": ["triplet"], "ωB97M-V_⟨S²⟩": 2.006, "coordination_number": 6, "shape": "octahedral", "opposite_each_other": ["H₂O and H₂O", "H₂O and H₂O", "H₂O and sulfuryl O of SO₄"], "bonds_to_the_centre": [{"donor": "sulfuryl O of SO₄", "B3LYP-D4_lengths_Å": [1.906], "ωB97M-V_bond_orders": [0.64]}, {"donor": "H₂O", "B3LYP-D4_lengths_Å": [2.038, 2.043, 2.046, 2.055, 2.072], "ωB97M-V_bond_orders": [0.37, 0.38, 0.34, 0.36, 0.33]}], "ωB97M-V_charges_e": {"V": 1.52, "SO₄": -1.42, "H₂O, on average": 0.18}, "ωB97M-V_spin_on_the_centre": 1.98, "most_positive_proton": {"on": "O", "ωB97M-V_charge_e": 0.453, "B3LYP-D4_bond_length_Å": 0.972}, "ωB97M-V_levels_eV": {"highest filled": -10.345, "lowest empty": -0.846}, "ωB97M-V_dipole_D": 29.78, "ωB97M-V_SMD_solvation_energy_kJ_per_mol": -564.4, "B3LYP-D4_zero_point_energy_kJ_per_mol": 375.2, "symmetry_number": 4, "searched": {"relaxations by the learned potential": 220, "constitutions ranked by DFT": 19, "forms that DFT began to relax": 9}, "B3LYP-D4_harmonic_wavenumbers_cm⁻¹": "43i 56 81 111 119 144 155 164 175 179 193 205 214 224 248 264 294 302 356 369 375 390 417 425 438 440 456 472 565 589 630 641 648 658 664 676 818 880 912 1002 1105 1201 1574 1578 1580 1584 1590 3189 3220 3723 3725 3728 3766 3768 3800 3805 3808", "B3LYP-D4_atoms_Å": "V 0.000 0.000 0.000; O 1.203 3.253 -0.035; S -0.067 3.061 0.694; O -0.707 1.768 0.083; O -1.014 4.140 0.489; O 0.172 2.762 2.119; O 0.800 0.191 1.883; O -1.642 -0.850 0.857; O 1.731 0.764 -0.770; O -0.931 -0.286 -1.829; O 0.829 -1.852 -0.264; H 0.656 1.119 2.220; H 1.746 -0.006 1.990; H -2.101 -1.596 0.436; H -1.686 -0.978 1.820; H 1.913 0.603 -1.712; H 1.756 1.752 -0.622; H -1.384 0.483 -2.216; H -0.417 -0.694 -2.547; H 0.474 -2.488 -0.907; H 1.791 -1.986 -0.217", "its_clusters_with_outer_waters": [{"hydrogen_bonds_given_to_the_outer_waters": 8, "hydrogen_bonds_taken_from_them": 5, "ωB97M-V_charge_on_them_e": 0.48, "B3LYP-D4_bonds_to_the_centre_Å": {"sulfuryl O of SO₄": [1.965], "H₂O": [1.999, 2.006, 2.045, 2.045, 2.078]}, "ωB97M-V_chemical_potential_less_that_with_no_outer_waters_kJ_per_mol": -62.7}], "the_first_cluster's_B3LYP-D4_atoms_Å": "V 0.000 0.000 0.000; O 1.324 3.172 0.605; S -0.028 2.950 1.183; O -0.671 1.812 0.354; O -0.886 4.116 1.022; O 0.079 2.478 2.568; O 0.964 -0.042 1.841; O -1.583 -0.892 0.852; O 1.655 0.872 -0.826; O -1.057 0.029 -1.750; O 0.772 -1.777 -0.493; H 0.753 0.763 2.369; H 1.967 -0.125 1.831; H -2.174 -1.466 0.284; H -1.425 -1.341 1.728; H 1.598 1.126 -1.794; H 1.830 1.718 -0.355; H -1.149 0.849 -2.310; H -1.003 -0.766 -2.322; H 0.340 -2.272 -1.234; H 1.771 -1.917 -0.483; O -3.406 2.015 -0.340; H -3.485 2.840 -0.843; H -2.453 1.950 -0.118; O -3.111 -2.277 -0.816; H -3.663 -1.529 -1.179; H -3.734 -2.930 -0.463; O 3.591 -0.158 1.732; H 3.785 0.818 1.673; H 4.034 -0.472 2.535; O 3.833 2.520 1.647; H 2.947 2.812 1.338; H 4.457 2.894 1.007; O -0.912 -2.616 -2.404; H -1.769 -2.710 -1.923; H -0.921 -3.253 -3.133; O -4.450 -0.124 -1.710; H -4.044 0.656 -1.255; H -4.290 0.024 -2.655; O 1.683 4.368 -1.929; H 1.637 4.013 -1.016; H 1.755 3.566 -2.485; O -0.755 -1.849 3.195; H 0.071 -1.376 2.968; H -0.517 -2.789 3.195; O -1.225 2.232 -3.200; H -1.280 3.088 -2.690; H -1.877 2.288 -3.913; O 1.471 1.851 -3.275; H 1.869 1.453 -4.063; H 0.506 1.947 -3.459; O 3.366 -2.018 -0.288; H 3.842 -1.751 -1.090; H 3.564 -1.316 0.378; O -1.106 4.561 -1.852; H -0.129 4.638 -1.965; H -1.212 4.459 -0.885"}], "run_times": ["a search by a learned potential (OrbMol-v2, with a cheap continuum), with single points by B3LYP-D4 in C-PCM water in PySCF, 3 runs (3 to 22 atoms): 18 to 143 s each on 8 vCPUs (AMD EPYC).", "relaxation of the likeliest forms by B3LYP-D4 in C-PCM water, in PySCF, 2 runs (22 atoms): 965 to 1,194 s each on 8 vCPUs (AMD EPYC, Intel Xeon).", "a search by a learned potential (OrbMol-v2, with a cheap continuum), with single points and forces by B3LYP-D4 in C-PCM water in PySCF, 2 runs (22 atoms): 249 to 253 s each on 8 vCPUs (AMD EPYC).", "relaxation of the likeliest forms by B3LYP-D4 in C-PCM water, in PySCF, 2 runs (3 to 5 atoms): 17 to 28 s each on 4 vCPUs (AMD EPYC).", "vibrations by B3LYP-D4 in C-PCM water, in PySCF, 2 runs (3 to 5 atoms): 5 to 33 s each on 4 vCPUs (AMD EPYC).", "def2-TZVPD single points in PySCF, in four functionals in SMD water, and in ωB97M-V also in C-PCM and a vacuum, 10 runs (3 to 22 atoms): 11 to 1,588 s each on 4 vCPUs (AMD EPYC, Intel Xeon).", "vibrations by B3LYP-D4 in C-PCM water, in PySCF, 3 runs (19 to 22 atoms): 336 to 849 s each on 16 vCPUs (AMD EPYC).", "a search of outer waters by a learned potential (OrbMol-v2, with a cheap continuum), 7 runs (41 to 57 atoms): 601 to 1,448 s each on 32 vCPUs (AMD EPYC, Intel Xeon).", "relaxation with outer waters by B3LYP-D4 in C-PCM water, in PySCF, 6 runs (41 to 55 atoms): 546 to 1,602 s each on 16 vCPUs (AMD EPYC, Intel Xeon).", "vibrations with outer waters by B3LYP-D4 in C-PCM water, in PySCF, 16 runs (41 to 57 atoms): 1,433 to 2,801 s each on 32 vCPUs (AMD EPYC, Intel Xeon).", "def2-TZVPD single points in PySCF, in three functionals in SMD water, 6 runs (41 to 55 atoms): 486 to 1,705 s each on 16 vCPUs (AMD EPYC, Intel Xeon).", "a search by a learned potential (OrbMol-v2, with a cheap continuum), with single points and forces by B3LYP-D4 in C-PCM water in PySCF (24 atoms): 623 s on 16 vCPUs (AMD EPYC).", "relaxation of the likeliest forms by B3LYP-D4 in C-PCM water, in PySCF (21 atoms): 1,372 s on 16 vCPUs (AMD EPYC).", "relaxation with outer waters by B3LYP-D4 in C-PCM water, in PySCF (57 atoms): 1,686 s on 32 vCPUs (AMD EPYC).", "def2-TZVPD single points in PySCF, in three functionals in SMD water (57 atoms): 2,031 s on 32 vCPUs (AMD EPYC)."]}